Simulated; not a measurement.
{"formula": "C5H12N2O", "space_group": "P2_1/c", "property": "relaxed structure and formation energy", "method": {"name": "r²SCAN+rVV10", "program": "dft", "known_error": "On molecular and organic crystals with hydrogen in our tests, none with a Hubbard U, it put 14 formation energies 0.1 eV per atom below their measured enthalpies, and made volumes 5% too small, on average. Its competing phases and elements may have used any of our builds. Put on one zero, their energies agreed within 0.13 meV per atom in nine of ten, but about one magnetic run in fifty ended in another state."}, "notes": ["The hull is built from a list of measured and predicted phases of these elements, in the same method. Most of those were relaxed by a learned potential and then loosely by DFT, which in a few left the potential's cell as it was.", "The formation energy leaves out zero-point energy, which matters with so much hydrogen, and in our tests those of compounds rich in N–H bonds lay 0.06 to 0.19 eV per atom below their measured enthalpies.", "The cohesive energy is relative to free atoms, and not to free molecules.", "An organic compound can lie far above the hull and still keep, since its bonds change only over high barriers.", "The groups are judged by their atoms' distances, and leave out bonds to metals.", "A label such as C1 counts that element's sites, in the structure's order.", "The formation energy is relative to graphite, H₂ molecules, O₂ molecules and N₂ molecules.", "In a crystal of molecules, the gap in r²SCAN+rVV10 was typically 35 to 45% narrower than by G₀W₀ in our tests."], "caution": "Some of these results are doubtful; see the notes after them.", "structure": {"cell": {"a": 4.576, "b": 5.394, "c": 25.384, "beta": 94.75}, "sites": [["C", "4e", 0.1208, 0.2348, 0.1333], ["C", "4e", 0.1428, 0.6256, 0.5714], ["C", "4e", 0.1539, 0.5808, 0.1952], ["C", "4e", 0.3196, 0.0661, 0.1045], ["C", "4e", 0.3364, 0.7026, 0.0419], ["H", "4e", -0.0104, 0.1233, 0.1588], ["H", "4e", -0.0139, 0.5301, 0.5433], ["H", "4e", 0.0343, 0.6715, 0.8955], ["H", "4e", 0.0109, 0.7337, 0.5972], ["H", "4e", 0.2094, 0.5594, 0.0199], ["H", "4e", 0.2309, 0.6396, 0.7486], ["H", "4e", 0.4513, 0.1769, 0.0791], ["H", "4e", 0.4587, 0.695, 0.5138], ["H", "4e", 0.4731, 0.5283, 0.6333], ["H", "4e", 0.5098, 0.0761, 0.6652], ["H", "4e", 0.4969, 0.6097, 0.0695], ["H", "4e", 0.4551, 0.2404, 0.278], ["O", "4e", 0.1203, 0.0785, 0.3034], ["N", "4e", 0.2879, 0.0824, 0.6649], ["N", "4e", 0.3243, 0.7439, 0.2235]], "relaxed_in": "r²SCAN+rVV10", "before_relaxation": {"source": "a measured one from the Crystallography Open Database", "space_group": "P2_1/c", "cell": {"a": 4.663, "b": 5.736, "c": 25.863, "beta": 94.63}, "sites": [["C", "4e", 0.12, 0.1949, 0.1354], ["C", "4e", 0.1454, 0.6375, 0.5734], ["C", "4e", 0.1468, 0.5202, 0.1963], ["C", "4e", 0.3139, 0.0436, 0.106], ["C", "4e", 0.3312, 0.7065, 0.0433], ["H", "4e", 0.005, 0.105, 0.159], ["H", "4e", 0.027, 0.552, 0.5505], ["H", "4e", 0.03, 0.726, 0.8882], ["H", "4e", 0.038, 0.726, 0.5973], ["H", "4e", 0.219, 0.588, 0.0241], ["H", "4e", 0.238, 0.726, 0.7446], ["H", "4e", 0.424, 0.137, 0.0837], ["H", "4e", 0.441, 0.708, 0.5184], ["H", "4e", 0.459, 0.537, 0.6331], ["H", "4e", 0.465, 0.125, 0.6665], ["H", "4e", 0.475, 0.621, 0.0648], ["H", "4e", 0.495, 0.173, 0.2798], ["O", "4e", 0.1179, 0.0165, 0.3017], ["N", "4e", 0.2803, 0.1303, 0.6663], ["N", "4e", 0.3144, 0.6723, 0.2235]]}}, "values": {"formation_energy_eV_per_atom": -0.321, "energy_above_hull_meV_per_atom": 52, "cohesive_energy_eV_per_atom": 4.27, "band_gap_eV": 5.39, "gap_is_direct": true, "least_direct_gap_eV": 5.39, "density_g_per_cm3": 1.24, "volume_Å3_per_atom": 7.8, "magnetic_order": "none", "covalent_groups_of_non_metals_per_formula_unit": {"C5H12N2O": 1}, "dimensions_of_bonding": 0, "is_polar": false, "nearest_neighbours_Å": {"H–N": 1.01, "C–H": 1.09, "C–O": 1.26}, "neighbours": {"C1": "2 H at 1.10 Å (107° apart), 1 N at 1.45 Å and 1 C at 1.52 Å (N–C–C 111°)", "C2 and C4": "2 H at 1.10 Å (106 to 107° apart) and 2 C at 1.52 Å (C–C–C 111 to 112°)", "C3": "1 O at 1.26 Å and 2 N at 1.34 and 1.35 Å", "C5": "3 H at 1.09 Å and 1 C at 1.52 Å", "H1, H2, H3, H4, H5, H7, H8, H9 and H11": "1 C at 1.09 to 1.10 Å", "H6, H10 and H12": "1 N at 1.01 to 1.02 Å, facing 1 O at 1.92 to 1.99 Å (N–H···O 146 to 170°)", "O": "1 C at 1.26 Å", "N1": "1 H at 1.02 Å and 2 C at 1.35 and 1.45 Å (C–N–C 121°)", "N2": "2 H at 1.01 Å (121° apart) and 1 C at 1.34 Å"}, "lowest_mixture_of_other_formulas": [{"formula": "NH3·H2O", "space_group": "Pbca", "share_of_atoms": 0.35, "formation_energy_eV_per_atom": -0.675}, {"formula": "CH4", "space_group": "I-43m", "share_of_atoms": 0.25, "formation_energy_eV_per_atom": -0.258, "structure_is_from": "the Materials Project"}, {"formula": "NH3", "space_group": "P2_13", "share_of_atoms": 0.2, "formation_energy_eV_per_atom": -0.365, "structure_is_from": "the Materials Project"}, {"formula": "C", "share_of_atoms": 0.2}], "energy_above_that_mixture_meV_per_atom": 52}, "measured": ["Measured at an unlisted temperature: a = 4.663 Å, b = 5.736 Å, c = 25.863 Å and β = 94.63° (Hashimoto et al., Journal of Molecular Structure, 2005; COD 1100992). The relaxed volume is 9.4% smaller. In the measured cell, the relaxed fractional coordinates put the farthest atom 0.51 Å from its measured place.", "Measured: volume 8.62 Å³/atom (293 K, diffraction)."], "notes_on_the_results": {"notes": ["DFT reaches this structure both by itself and after a learned potential has taken the relaxation's first steps. No distortion of lower symmetry was looked for, except any that an order of spins or orbitals brings, so the crystal may be unstable against one.", "Its volume ends 9% smaller than in the measured structure from which it began. The calculation leaves out thermal and zero-point expansion.", "The strongest bonds, judged by their lengths, form separate C₅H₁₂ON₂ groups, and the shortest contact between those is H–O at 1.92 Å. Between atoms other than H it is O–N at 2.83 Å.", "Learned potentials relaxed some other structures of this formula and put them higher, and DFT didn't calculate them, so one may still be lower.", "No moments survive from a start with parallel spins.", "The band gap is direct, at Γ."]}, "run_times": {"relaxation_and_ground_state": ["The learned potential PET-MAD, first guess at the structure, which DFT may not use (80 atoms): 39 s on 4 vCPUs (AMD EPYC).", "r²SCAN+rVV10 single point, 2 runs (80 atoms, spin-polarised): 19 s (20 k-points) and 28 s (18 k-points) on 16 vCPUs (Intel Xeon).", "r²SCAN+rVV10 relaxation, 4 runs (80 atoms): from 17 s (18 k-points, 2 steps) to 47 s (20 k-points, 12 steps) on 16 vCPUs (Intel Xeon), summing to 2.2 min.", "r²SCAN+rVV10 single point with band energies, 2 runs (80 atoms, 25 k-points): 17 s (bands at 12 k-points) and 23 s (bands at 48 k-points) on 16 vCPUs (Intel Xeon).", "Together these used 62 vCPU-minutes."]}}